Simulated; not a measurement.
{"formula": "Ti2TaRh", "space_group": "P4/mmm", "property": "Bader charges", "method": {"name": "r²SCAN, with Bader's analysis of the density", "program": "our DFT code", "known_error": "In our tests on over 100 crystals, our DFT code's and VASP's mean charges of an element differed by 0.01 e in the median, and by about 0.3 e at most, in perchlorates, where our DFT code's match a calculation with all the electrons."}, "notes": ["A Bader charge is not an oxidation state: in a salt it's usually smaller, and in an alloy it also counts how the atoms share the space.", "Our own script averages the atoms' charges, and gives any maximum of the density on a bond between two like atoms of a non-metal or metalloid to those atoms.", "Electrons between the atoms, as in an electride, count as an atom's unless the density has a maximum there.", "The values leave out spin–orbit coupling."], "values": {"mean_charges_e": {"Ti": 1.17, "Ta": -0.8, "Rh": -1.54}, "mean_basin_volumes_Å3": {"Ti": 10.5, "Ta": 22.0, "Rh": 20.9}}, "structure": {"cell": {"a": 3.094, "c": 6.684}, "sites": [["Ti", "2g", 0, 0, 0.2664], ["Ta", "1c", 0.5, 0.5, 0], ["Rh", "1d", 0.5, 0.5, 0.5]], "relaxed_in": "r²SCAN", "starting_structure": "a calculated one from the Alexandria database"}, "ground_state": {"method": "r²SCAN", "program": "our DFT code", "energy_above_hull_meV_per_atom": 43, "magnetic_order": "none"}, "run_times": {"this_property": ["Our DFT code, r²SCAN single point with Bader charges (4 atoms, 3,150 k-points): 20 s on 4 vCPUs (AMD EPYC)."]}}